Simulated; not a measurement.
{"reaction": "[Mg(C₆H₅O₇)(H₂O)₃]⁻ ⇌ [Mg(C₆H₅O₇)(OH)(H₂O)₂]²⁻ + H⁺", "what": "Loss of a proton from Mg(II) with 1 × citrate, at a net charge of −1", "ligand": {"name": "citrate", "as_a_neutral_molecule": "C₆H₈O₇", "SMILES_without_its_movable_protons,_and_with_its_donors_numbered": "[O-:1]C(CC([O-:4])=[O:5])(CC([O-:6])=[O:7])C([O-:2])=[O:3]"}, "about": "An equilibrium in water at 25 °C and infinite dilution, of the sort that decides what wet etches, cleans and polishes dissolve and keep in solution. A complex here has one central atom, and is given in its lowest form found, with whatever number of bound waters that has. Ions and ligands are crossed to fill series, so many of these species would really precipitate, polymerise or react further, or form too slowly to be seen, and none of that is considered.", "series": ["Loss of a proton from M(II) with 1 × citrate, at a net charge of −1", "Loss of a proton from Mg(II) with 1 × L, at a net charge of −1", "Loss of a proton from Mg(II) with n × citrate, at a net charge of +2 − 3n", "Loss of a proton from Mg(II) with 1 × citrate, at a net charge of q"], "method": {"solvent": "There are two models of the water, both inside a continuum. The fuller one gives each solute 12 explicit outer waters, beyond any that are bound to its centre. The other has no outer waters. The continuum has no hydrogen bonds, and hydrates small or highly charged ions too weakly, so without outer waters a reaction that neutralises charge is often too favourable by many powers of ten.", "structures": "The learned potential OrbMol-v2, with a cheap continuum and corrections from DFT, searched the number of bound waters, the donors, the protons' places, the shape and the conformation. The lowest forms were then relaxed in B3LYP-D4 by PySCF, in C-PCM water with SMD's radii, with def2-SVP on H to F, def2-TZVP on heavier atoms (less the main groups' f functions), and diffuse functions on N, chalcogens and halogens. They were ranked by their free energy in ωB97M-V, the main method, less 8 kJ/mol for each bound water, which is our estimate of its gain from outer waters. The lowest was given outer waters, as were any close second and any likely form with one or two more bound waters, which may last only among outer ones. The lowest of those was then taken, by that method and the potential's vibrations, or by DFT's own where those were in doubt. It's used in every method. The model with no outer waters uses the form from which that cluster was begun, which needn't be its own lowest. Except under its clusters, a species is described below as it is with no outer waters.", "outer_waters": "The learned potential searched about 250 arrangements of the outer waters on that form, and B3LYP-D4 relaxed the whole of the likeliest cluster in which the solute keeps its protons and ligands. Its vibrations are from one-sided differences of DFT's forces, less the potential's estimate of their anharmonic error. A solute X has the chemical potential of X(H₂O)₁₂, less that of (H₂O)₁₂ at a twelfth of the liquid's concentration. One minimum so stands for the liquid's many arrangements. Bound waters may come off as it relaxes, which leaves more than 12 outer ones, and those further ones are subtracted at water's own chemical potential. The solute's conformation isn't searched again among the waters, so it may keep an inner hydrogen bond that they would really open. A free ligand, or an ion with only water's ligands, usually has the mean of two or three independent searches. Any CCSD(T) value with outer waters is ωB97M-V's, plus what CCSD(T) changes in the reaction without them, in which each proton is for this counted as H₃O⁺ less H₂O. There is none if a species has another form among the waters.", "free_energies": "All methods share the terms for nuclear motion: a rigid rotor with B3LYP-D4's unscaled harmonic vibrations, from differences of its forces, with Grimme's free-rotor entropy for modes under about 100 cm⁻¹. Small imaginary wavenumbers, which waters' nearly free turns often give, count as real. The terms include the spin's multiplicity and the symmetry number, which for a complex and its clusters is that of its donors on the nearest ideal polyhedron, halved if it's chiral and its ligand isn't. A linear complex has the whole molecule's, if that is larger. Other forms, conformers and orbital degeneracy aren't counted. Solutes are at 1 mol/L, and water is the pure liquid.", "further_searches": "DFT also relaxed a form of [Mg(C₆H₅O₇)(OH)(H₂O)₂]²⁻ that was taken from a like ion or from a second search, and compared it with outer waters.", "energies": "Final energies are single points by PySCF, in the def2-TZVPD basis with density fitting, in SMD's continuum of water at 25 °C, with SMD18's radii for Br and I and at least 2 Å for each metal. Elements past Kr have def2's scalar-relativistic core potentials, and there is no other relativity, no spin–orbit coupling and no counterpoise correction. The second continuum is C-PCM, with 1.2 times the van der Waals radii (1.32 Å for H, and at least 2.4 Å for metals) and no surface tensions. The values in a vacuum are on the same structures. There most ions with two or more negative charges don't bind their last electrons, which only the basis holds in.", "water": "With outer waters, a water molecule's chemical potential is the step from (H₂O)₁₂ to (H₂O)₁₃, by the means of about 16 searches of each. Without them, it's that of one molecule in the continuum, at 55.34 mol/L.", "protons": "With outer waters, the proton's chemical potential is calculated, as the step from (H₂O)₁₂ to H⁺(H₂O)₁₂. Without them it isn't calculated: its hydration free energy is −1112.5 kJ/mol, which Tissandier and colleagues derived from measurements (as given by Kelly, Cramer and Truhlar, J. Phys. Chem. B 111, 408).", "properties": "Charges, spins and Wiberg's bond orders are of ωB97M-V's orbitals in SMD, in intrinsic atomic orbitals that are built on the free atoms' Hartree–Fock orbitals. The frontier levels are that calculation's too, where the lowest empty one is often a diffuse state, and the dipole is about the centre of mass.", "tests": "Of 464 species that were searched again with twice the starts, 13 came out over 14 kJ/mol lower with outer waters, which is 2.5 powers of ten in a constant, and 13 as much higher. The largest fall was 25 kJ/mol. Of 925 searches of outer waters on ions that had several, 1 ended over 25 kJ/mol above their middle one, or the lower of two. Such a stray is left out, but wouldn't be noticed in a complex with a ligand, which nearly always has only one. In 189 reactions with no outer waters, ωB97M-V/def2-QZVPPD was 2.9 kJ/mol from the main method on average (4.2% of their free energies' mean size). In 189 reactions with no outer waters, ωB97M-V by Psi4 was 0.9 kJ/mol from the main method on average (1.3% of their free energies' mean size).", "runs": "The runs below include those on rival forms, whose warnings needn't apply to the forms that are used."}, "results": [{"model": "with 12 outer waters", "equation": "[Mg(C₆H₅O₇)(H₂O)₃]⁻ ⇌ [Mg(C₆H₅O₇)(OH)(H₂O)₂]²⁻ + H⁺", "known_error": "Against 183 pKa values of complexes and oxoacids that were measured, or follow from measured constants, ωB97M-V's values with 12 outer waters were 1.6 powers of ten off on average (26% of their mean size), with a mean error of −0.3. The other methods' average misses were: PBE0-D3(BJ) 2.2, r²SCAN-D4 2.6, CCSD(T) 2.1 (on 81). Between like-charged cases that differ only in the ion or the ligand, the 1548 changes were off by 55% of their measured mean size, and 90% of the 1221 of a power of ten or more had the right sign. Within one oxidation state, the 563 changes were off by 80% of their measured mean size, and 85% of the 362 of a power of ten or more had the right sign. The check of ωB97M-V, whose marks were 2 powers of ten, 50% and 85%, was missed. For the 29 with this case's charges, the mean error was +0.0, with a standard deviation of 1.6. For the 5 with this ion, the mean error was −1.9, with a standard deviation of 2.0. For the 13 with this ligand, the mean error was −0.9, with a standard deviation of 1.4.", "scatter": "Independent searches of one solute's outer waters scatter by about 6 kJ/mol, which here is a standard deviation of about 1.4 in the value.", "pKa": {"ωB97M-V": 12.9, "PBE0-D3(BJ)": 12.5, "r²SCAN-D4": 11.9}, "agreement": "The 3 methods agree in sign, and span 1.0, or 8% of ωB97M-V's value. They share the structures and the model of the water, whose errors aren't in that spread."}, {"model": "with no outer waters", "equation": "[Mg(C₆H₅O₇)(H₂O)₃]⁻ ⇌ [Mg(C₆H₅O₇)(OH)(H₂O)₂]²⁻ + H⁺", "known_error": "Against 184 pKa values of complexes and oxoacids that were measured, or follow from measured constants, ωB97M-V's values with no outer waters were 3.7 powers of ten off on average (61% of their mean size), with a mean error of −1.6. The other methods' average misses were: PBE0-D3(BJ) 3.7, r²SCAN-D4 3.6, LC-ωPBE-D3(BJ) 3.8, CCSD(T) 4.3 (on 98). Between like-charged cases that differ only in the ion or the ligand, the 1583 changes were off by 91% of their measured mean size, and 87% of the 1256 of a power of ten or more had the right sign. Within one oxidation state, the 564 changes were off by 118% of their measured mean size, and 85% of the 363 of a power of ten or more had the right sign. The check of ωB97M-V, whose marks were 2 powers of ten, 50% and 85%, was missed. For the 29 with this case's charges, the mean error was +2.8, with a standard deviation of 2.9. For the 5 with this ion, the mean error was −0.4, with a standard deviation of 2.3. For the 13 with this ligand, the mean error was −1.4, with a standard deviation of 2.1.", "pKa": {"ωB97M-V": 13.2, "PBE0-D3(BJ)": 16.3, "r²SCAN-D4": 14.9, "LC-ωPBE-D3(BJ)": 16.2}, "agreement": "The 4 methods agree in sign, and span 3.1, or 23% of ωB97M-V's value. They share the structures and the model of the water, whose errors aren't in that spread.", "in_another_continuum": {"ωB97M-V in C-PCM": 14.8}}], "free_energy's_parts_kJ_per_mol": {"ωB97M-V energy in a vacuum": 1578.0, "ωB97M-V SMD solvation": -339.2, "the protons' cited hydration": -1112.5, "B3LYP-D4 nuclear motion, with spin and symmetry": -51.3, "total with no outer waters": 75.1, "ωB97M-V change to the model with outer waters": -1.7, "total with 12 outer waters": 73.4}, "species": [{"species": "[Mg(C₆H₅O₇)(H₂O)₃]⁻", "spin": "singlet", "coordination_number": 6, "shape": "octahedral", "opposite_each_other": ["H₂O and alcohol OH of C₆H₅O₇", "H₂O and carboxyl O (like atom 2) of C₆H₅O₇", "H₂O and carboxyl O (like atom 4) of C₆H₅O₇"], "bonds_to_the_centre": [{"donor": "carboxyl O (like atom 4) of C₆H₅O₇", "B3LYP-D4_lengths_Å": [2.034], "ωB97M-V_bond_orders": [0.11]}, {"donor": "carboxyl O (like atom 2) of C₆H₅O₇", "B3LYP-D4_lengths_Å": [2.055], "ωB97M-V_bond_orders": [0.1]}, {"donor": "alcohol OH of C₆H₅O₇", "B3LYP-D4_lengths_Å": [2.086], "ωB97M-V_bond_orders": [0.08]}, {"donor": "H₂O", "B3LYP-D4_lengths_Å": [2.081, 2.086, 2.11], "ωB97M-V_bond_orders": [0.09, 0.09, 0.09]}], "ωB97M-V_charges_e": {"Mg": 1.65, "C₆H₅O₇": -2.8, "H₂O, on average": 0.05}, "the_ligands'_movable_protons_are_on": {"alcohol O, bound to the centre": 1}, "most_positive_proton": {"on": "O", "ωB97M-V_charge_e": 0.435, "B3LYP-D4_bond_length_Å": 0.97}, "ωB97M-V_levels_eV": {"highest filled": -9.534, "lowest empty": 0.547}, "ωB97M-V_dipole_D": 26.08, "ωB97M-V_SMD_solvation_energy_kJ_per_mol": -507.9, "B3LYP-D4_zero_point_energy_kJ_per_mol": 501.3, "symmetry_number": 0.5, "searched": {"relaxations by the learned potential": 924, "constitutions ranked by DFT": 96, "forms that DFT began to relax": 15}, "other_forms": [{"form": "[Mg(C₆H₅O₇)(H₂O)₄]⁻", "spin": "singlet", "shape": "octahedral", "donors": {"alcohol OH of C₆H₅O₇": 1, "carboxyl O (like atom 2) of C₆H₅O₇": 1, "H₂O": 4}, "the_ligands'_movable_protons_are_on": {"alcohol O, bound to the centre": 1}, "free_energy_above_it_with_no_outer_waters_kJ_per_mol": {"ωB97M-V": 23.1, "PBE0-D3(BJ)": 20.9, "r²SCAN-D4": 18.5, "LC-ωPBE-D3(BJ)": 27.4}}, {"form": "[Mg(C₆H₅O₇)(H₂O)₂]⁻", "spin": "singlet", "shape": "square pyramidal", "donors": {"alcohol OH of C₆H₅O₇": 1, "carboxyl O (like atom 4) of C₆H₅O₇": 1, "carboxyl O (like atom 2) of C₆H₅O₇": 1, "H₂O": 2}, "the_ligands'_movable_protons_are_on": {"alcohol O, bound to the centre": 1}, "free_energy_above_it_with_no_outer_waters_kJ_per_mol": {"ωB97M-V": 17.5, "PBE0-D3(BJ)": 13.6, "r²SCAN-D4": 18.9, "LC-ωPBE-D3(BJ)": 13.7}}], "B3LYP-D4_harmonic_wavenumbers_cm⁻¹": "40 53 62 66 75 87 90 96 108 122 126 147 151 167 197 217 227 233 258 270 282 287 309 317 334 368 385 396 404 419 479 496 516 527 532 546 578 621 684 729 754 831 844 888 916 947 958 993 1070 1096 1170 1198 1276 1310 1317 1381 1396 1401 1422 1433 1481 1574 1577 1591 1591 1610 1630 2970 3051 3054 3119 3150 3760 3764 3765 3833 3838 3840", "B3LYP-D4_atoms_Å": "Mg 0.000 0.000 0.000; O -1.397 0.761 1.350; C -2.544 1.166 0.579; C -3.343 2.199 1.390; C -2.513 3.397 1.871; O -3.067 4.516 1.969; O -1.296 3.165 2.181; C -3.404 -0.075 0.302; C -2.744 -1.263 -0.408; O -1.475 -1.293 -0.537; O -3.500 -2.176 -0.808; C -2.055 1.778 -0.774; O -0.863 1.491 -1.120; O -2.848 2.472 -1.438; H -4.206 2.549 0.811; H -3.732 1.697 2.292; H -4.292 0.220 -0.277; H -3.774 -0.455 1.269; O 1.263 -0.521 -1.570; O 1.441 1.284 0.853; O 0.793 -1.490 1.225; H 1.117 2.152 1.142; H 1.426 0.121 -2.280; H 0.608 -2.418 1.010; H -1.110 1.616 1.804; H 2.118 -0.946 -1.399; H 1.722 -1.463 1.502; H 2.255 1.464 0.358", "its_clusters_with_outer_waters": [{"hydrogen_bonds_given_to_the_outer_waters": 6, "hydrogen_bonds_taken_from_them": 9, "ωB97M-V_charge_on_them_e": -0.15, "B3LYP-D4_bonds_to_the_centre_Å": {"carboxyl O (like atom 4) of C₆H₅O₇": [2.069], "carboxyl O (like atom 2) of C₆H₅O₇": [2.083], "alcohol OH of C₆H₅O₇": [2.119], "H₂O": [2.065, 2.07, 2.088]}, "ωB97M-V_chemical_potential_less_that_with_no_outer_waters_kJ_per_mol": -40.7}], "the_first_cluster's_B3LYP-D4_atoms_Å": "Mg 0.000 0.000 0.000; O -1.332 0.547 1.555; C -2.530 1.081 0.961; C -3.259 1.948 2.000; C -2.415 3.137 2.455; O -2.963 4.264 2.600; O -1.183 2.915 2.662; C -3.426 -0.086 0.530; C -2.844 -1.127 -0.426; O -1.597 -1.124 -0.686; O -3.636 -1.972 -0.905; C -2.120 1.926 -0.283; O -0.973 1.678 -0.761; O -2.916 2.772 -0.746; H -4.223 2.285 1.606; H -3.458 1.318 2.882; H -4.344 0.315 0.076; H -3.739 -0.631 1.435; O 1.026 -0.166 -1.784; O 1.520 1.085 0.933; O 0.716 -1.702 0.936; H 1.420 2.065 1.089; H 1.126 0.696 -2.247; H 1.128 -2.430 0.414; H -0.975 1.302 2.098; H 1.895 -0.629 -1.830; H 1.277 -1.538 1.725; H 2.428 0.940 0.561; O 0.621 2.390 -2.834; H -0.127 2.228 -2.213; H 1.041 3.179 -2.434; O 1.162 3.693 1.409; H 1.084 4.094 0.513; H 0.253 3.616 1.773; O 1.661 -3.571 -0.811; H 1.819 -4.501 -0.591; H 0.828 -3.542 -1.359; O 3.340 -1.631 -1.661; H 3.821 -1.859 -2.470; H 2.852 -2.446 -1.384; O -1.547 5.220 -1.153; H -2.028 4.366 -1.094; H -1.579 5.591 -0.239; O -1.490 6.239 1.431; H -1.979 5.555 1.954; H -0.568 6.156 1.719; O 3.981 0.520 -0.052; H 4.579 0.256 0.663; H 3.844 -0.296 -0.588; O -4.719 4.635 0.426; H -4.248 4.628 1.287; H -4.224 3.953 -0.070; O -0.610 -3.166 -2.192; H -1.258 -3.886 -2.180; H -1.028 -2.435 -1.664; O 1.965 -0.557 3.125; H 1.863 0.187 2.488; H 2.920 -0.640 3.263; O -6.310 -1.881 -0.366; H -5.339 -1.915 -0.558; H -6.676 -2.664 -0.804; O 1.093 4.656 -1.202; H 1.582 5.475 -1.371; H 0.129 4.904 -1.256"}, {"species": "[Mg(C₆H₅O₇)(OH)(H₂O)₂]²⁻", "spin": "singlet", "coordination_number": 6, "shape": "octahedral", "opposite_each_other": ["H₂O and alcohol OH of C₆H₅O₇", "H₂O and carboxyl O (like atom 4) of C₆H₅O₇", "OH and carboxyl O (like atom 2) of C₆H₅O₇"], "bonds_to_the_centre": [{"donor": "carboxyl O (like atom 4) of C₆H₅O₇", "B3LYP-D4_lengths_Å": [2.067], "ωB97M-V_bond_orders": [0.1]}, {"donor": "carboxyl O (like atom 2) of C₆H₅O₇", "B3LYP-D4_lengths_Å": [2.095], "ωB97M-V_bond_orders": [0.09]}, {"donor": "alcohol OH of C₆H₅O₇", "B3LYP-D4_lengths_Å": [2.126], "ωB97M-V_bond_orders": [0.08]}, {"donor": "OH", "B3LYP-D4_lengths_Å": [1.97], "ωB97M-V_bond_orders": [0.14]}, {"donor": "H₂O", "B3LYP-D4_lengths_Å": [2.126, 2.155], "ωB97M-V_bond_orders": [0.08, 0.08]}], "ωB97M-V_charges_e": {"Mg": 1.64, "C₆H₅O₇": -2.82, "H₂O, on average": 0.04, "OH": -0.9}, "the_ligands'_movable_protons_are_on": {"alcohol O, bound to the centre": 1}, "most_positive_proton": {"on": "O", "ωB97M-V_charge_e": 0.428, "B3LYP-D4_bond_length_Å": 0.97}, "ωB97M-V_levels_eV": {"highest filled": -9.443, "lowest empty": 0.711}, "ωB97M-V_dipole_D": 9.54, "ωB97M-V_SMD_solvation_energy_kJ_per_mol": -847.1, "B3LYP-D4_zero_point_energy_kJ_per_mol": 467.3, "symmetry_number": 0.5, "searched": {"relaxations by the learned potential": 308, "constitutions ranked by DFT": 32, "forms that DFT began to relax": 9}, "other_forms": [{"form": "[Mg(C₆H₅O₇)(OH)(H₂O)]²⁻", "spin": "singlet", "shape": "trigonal bipyramidal", "donors": {"alcohol OH of C₆H₅O₇": 1, "carboxyl O (like atom 4) of C₆H₅O₇": 1, "carboxyl O (like atom 2) of C₆H₅O₇": 1, "OH": 1, "H₂O": 1}, "the_ligands'_movable_protons_are_on": {"alcohol O, bound to the centre": 1}, "free_energy_above_it_with_no_outer_waters_kJ_per_mol": {"ωB97M-V": 7.6, "PBE0-D3(BJ)": 3.0, "r²SCAN-D4": 8.9, "LC-ωPBE-D3(BJ)": 3.6}}, {"form": "[Mg(C₆H₅O₇)(OH)(H₂O)₂]²⁻", "spin": "singlet", "shape": "octahedral", "donors": {"alcohol OH of C₆H₅O₇": 1, "carboxyl O (like atom 4) of C₆H₅O₇": 1, "carboxyl O (like atom 2) of C₆H₅O₇": 1, "H₂O": 2, "OH": 1}, "the_ligands'_movable_protons_are_on": {"alcohol O, bound to the centre": 1}, "free_energy_above_it_with_no_outer_waters_kJ_per_mol": {"ωB97M-V": 15.5, "PBE0-D3(BJ)": 11.1, "r²SCAN-D4": 12.7, "LC-ωPBE-D3(BJ)": 13.1}}, {"form": "[Mg(C₆H₅O₇)(OH)(H₂O)₃]²⁻", "spin": "singlet", "shape": "octahedral", "donors": {"alcohol OH of C₆H₅O₇": 1, "carboxyl O (like atom 2) of C₆H₅O₇": 1, "H₂O": 3, "OH": 1}, "the_ligands'_movable_protons_are_on": {"alcohol O, bound to the centre": 1}, "free_energy_above_it_with_no_outer_waters_kJ_per_mol": {"ωB97M-V": 25.9, "PBE0-D3(BJ)": 22.2, "r²SCAN-D4": 20.4, "LC-ωPBE-D3(BJ)": 28.3}}], "B3LYP-D4_harmonic_wavenumbers_cm⁻¹": "39 51 58 69 72 83 92 107 114 122 138 146 165 191 200 206 215 232 260 278 301 309 314 328 352 370 391 411 452 469 475 486 515 528 546 575 620 682 727 752 832 845 891 916 925 948 958 1073 1089 1173 1195 1276 1304 1314 1382 1398 1403 1428 1437 1459 1575 1577 1585 1596 1624 3050 3053 3070 3117 3147 3762 3766 3837 3839 3841", "B3LYP-D4_atoms_Å": "Mg 0.000 0.000 0.000; O 1.849 0.821 0.653; C 1.601 1.562 1.860; C 1.078 2.951 1.474; C -0.190 3.022 0.614; O -0.644 1.963 0.074; O -0.709 4.153 0.467; C 2.918 1.688 2.645; C 3.597 0.346 2.948; O 3.484 -0.569 2.066; O 4.249 0.227 4.012; C 0.524 0.810 2.704; O -0.162 -0.064 2.088; O 0.383 1.123 3.904; H 0.905 3.540 2.387; H 1.871 3.472 0.912; H 2.752 2.242 3.576; H 3.624 2.274 2.033; O 0.823 -1.982 0.187; O -1.993 -0.740 -0.030; O 0.262 -0.141 -1.947; H 2.499 0.112 0.943; H 1.465 -2.084 0.909; H 1.273 -2.322 -0.602; H -2.241 -1.291 -0.789; H -2.314 -1.217 0.752; H 0.035 0.644 -2.462", "forms_compared_with_outer_waters": {"about": "Each is from its own search, and as DFT left it. Their free energies are by ωB97M-V and B3LYP-D4's vibrations, since the learned potential's were in doubt here.", "forms": [{"form": "[Mg(C₆H₅O₇)(OH)(H₂O)₂]²⁻", "spin": "singlet", "shape": "octahedral", "donors": {"alcohol OH of C₆H₅O₇": 1, "carboxyl O (like atom 4) of C₆H₅O₇": 1, "carboxyl O (like atom 2) of C₆H₅O₇": 1, "H₂O": 2, "OH": 1}, "the_ligands'_movable_protons_are_on": {"alcohol O, bound to the centre": 1}, "free_energy_kJ_per_mol": 0}, {"form": "[Mg(C₆H₅O₇)(OH)(H₂O)₃]²⁻", "spin": "singlet", "shape": "octahedral", "donors": {"alcohol OH of C₆H₅O₇": 1, "carboxyl O (like atom 2) of C₆H₅O₇": 1, "H₂O": 3, "OH": 1}, "the_ligands'_movable_protons_are_on": {"alcohol O, bound to the centre": 1}, "free_energy_kJ_per_mol": 16}, {"form": "[Mg(C₆H₅O₇)(OH)(H₂O)]²⁻", "spin": "singlet", "shape": "trigonal bipyramidal", "donors": {"alcohol OH of C₆H₅O₇": 1, "carboxyl O (like atom 4) of C₆H₅O₇": 1, "carboxyl O (like atom 2) of C₆H₅O₇": 1, "OH": 1, "H₂O": 1}, "the_ligands'_movable_protons_are_on": {"alcohol O, bound to the centre": 1}, "free_energy_kJ_per_mol": 36}]}, "its_clusters_with_outer_waters": [{"hydrogen_bonds_given_to_the_outer_waters": 4, "hydrogen_bonds_taken_from_them": 13, "ωB97M-V_charge_on_them_e": -0.64, "B3LYP-D4_bonds_to_the_centre_Å": {"carboxyl O (like atom 4) of C₆H₅O₇": [2.101], "carboxyl O (like atom 2) of C₆H₅O₇": [2.108], "alcohol OH of C₆H₅O₇": [2.123], "OH": [1.994], "H₂O": [2.083, 2.124]}, "ωB97M-V_chemical_potential_less_that_with_no_outer_waters_kJ_per_mol": -49.5}], "the_first_cluster's_B3LYP-D4_atoms_Å": "Mg 0.000 0.000 0.000; O 1.819 0.967 0.514; C 1.666 1.639 1.771; C 1.020 3.006 1.509; C -0.381 2.973 0.908; O -0.768 1.933 0.292; O -1.103 3.995 1.042; C 3.049 1.823 2.426; C 3.781 0.499 2.636; O 3.873 -0.264 1.614; O 4.233 0.204 3.767; C 0.703 0.808 2.672; O 0.096 -0.147 2.101; O 0.536 1.155 3.862; H 0.989 3.584 2.442; H 1.664 3.562 0.807; H 2.943 2.359 3.375; H 3.656 2.442 1.747; O 0.830 -1.910 -0.029; O -1.958 -0.821 -0.030; O 0.089 0.140 -1.987; H 2.569 0.334 0.641; H 1.504 -2.227 0.617; H 0.993 -2.399 -0.868; H -2.026 -1.463 -0.766; H -2.233 -1.259 0.804; H -0.211 0.984 -2.351; O 2.419 -0.666 -2.934; H 3.106 -0.538 -2.247; H 1.568 -0.279 -2.559; O 2.585 1.198 5.816; H 1.812 1.263 5.220; H 3.287 0.891 5.203; O 3.052 -2.294 4.563; H 3.519 -1.449 4.402; H 2.863 -2.607 3.655; O -0.632 5.915 2.931; H -0.762 5.212 2.247; H -1.184 5.630 3.674; O 2.751 -2.706 1.753; H 3.320 -3.406 1.399; H 3.289 -1.875 1.700; O -2.246 -1.324 2.686; H -1.317 -0.987 2.620; H -2.184 -2.179 3.139; O 4.592 -0.351 -1.101; H 5.166 -1.126 -1.200; H 4.420 -0.292 -0.138; O -3.343 1.628 -0.661; H -2.468 1.948 -0.342; H -3.229 0.667 -0.546; O 1.168 -3.103 -2.518; H 0.241 -2.838 -2.708; H 1.700 -2.309 -2.773; O -2.250 1.084 4.276; H -2.465 0.248 3.817; H -1.268 1.117 4.233; O -3.279 3.217 2.774; H -2.587 3.486 2.140; H -2.886 2.465 3.273; O -1.385 -1.921 -2.561; H -0.852 -1.060 -2.448; H -1.958 -1.785 -3.330"}], "run_times": ["a search by a learned potential (OrbMol-v2, with a cheap continuum), with single points by B3LYP-D4 in C-PCM water in PySCF (34 atoms): 958 s on 16 vCPUs (Intel Xeon).", "relaxation of the likeliest forms by B3LYP-D4 in C-PCM water, in PySCF, 6 runs (27 to 34 atoms): 188 to 1,399 s each on 16 vCPUs (AMD EPYC, Intel Xeon).", "a search by a learned potential (OrbMol-v2, with a cheap continuum), with single points and forces by B3LYP-D4 in C-PCM water in PySCF, 3 runs (33 to 34 atoms): 1,021 to 1,149 s each on 16 vCPUs (AMD EPYC, Intel Xeon).", "a search by a learned potential (OrbMol-v2, with a cheap continuum), with single points by B3LYP-D4 in C-PCM water in PySCF (3 atoms): 18 s on 8 vCPUs (AMD EPYC).", "relaxation of the likeliest forms by B3LYP-D4 in C-PCM water, in PySCF (3 atoms): 17 s on 4 vCPUs (AMD EPYC).", "vibrations by B3LYP-D4 in C-PCM water, in PySCF (3 atoms): 5 s on 4 vCPUs (AMD EPYC).", "def2-TZVPD single points in PySCF, in four functionals in SMD water, and in ωB97M-V also in C-PCM and a vacuum (3 atoms): 11 s on 4 vCPUs (AMD EPYC).", "def2-TZVPD single points in PySCF, in four functionals in SMD water, and in ωB97M-V also in C-PCM and a vacuum, 15 runs (24 to 34 atoms): 737 to 1,896 s each on 8 vCPUs (AMD EPYC, Intel Xeon).", "vibrations by B3LYP-D4 in C-PCM water, in PySCF, 6 runs (24 to 30 atoms): 919 to 2,426 s each on 16 vCPUs (AMD EPYC, Intel Xeon).", "vibrations by B3LYP-D4 in C-PCM water, in PySCF, 2 runs (31 atoms): 888 to 1,156 s each on 32 vCPUs (AMD EPYC, Intel Xeon).", "a search of outer waters by a learned potential (OrbMol-v2, with a cheap continuum), 5 runs (60 to 66 atoms): 1,077 to 1,945 s each on 32 vCPUs (AMD EPYC, Intel Xeon).", "relaxation with outer waters by B3LYP-D4 in C-PCM water, in PySCF, 5 runs (60 to 66 atoms): 981 to 2,106 s each on 32 vCPUs (AMD EPYC).", "vibrations with outer waters by B3LYP-D4 in C-PCM water, in PySCF, 19 runs (60 to 66 atoms): 2,446 to 7,085 s each on 32 vCPUs (AMD EPYC, Intel Xeon).", "def2-TZVPD single points in PySCF, in three functionals in SMD water, 4 runs (60 to 64 atoms): 1,232 to 1,629 s each on 32 vCPUs (AMD EPYC, Intel Xeon).", "def2-TZVPD single points in PySCF, in three functionals in SMD water (66 atoms): 1,207 s on 60 vCPUs (AMD EPYC)."]}